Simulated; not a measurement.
{"material": "Cu(111) on Zr-ended SrZrO₃(101) (orthorhombic perovskite structure)", "family": "metal films on oxides and halides", "design": {"metal": "Cu(111)", "substrate": "SrZrO3(101):Zr"}, "interface": "Cu(111) on Zr-ended SrZrO₃(101) (orthorhombic perovskite structure)", "metal_structure": "fcc", "model": "A clean film on a clean face, at 0 K. It is strained to a common cell with at least six of its atoms to a layer, and never to a smaller one or a multiple of that, even where the two lattices match, so it usually meets the face at many different sites. The work of adhesion is the work to part them, or twice the metal's surface energy if that is less. The contact angle follows from it by the Young–Dupré equation.", "method": "r²SCAN+rVV10 with PAW at 450 eV, in the DFT code. The learned potential PET-MAD searched for the face's reconstruction and the film's placing, and DFT relaxed the lowest that it found, with the ceramic's lower half held and the film's outer layers rigid. There is no dipole correction. Each material's crystal and surface energy, and an insulator's band edges, were calculated once beforehand, and aren't among this design's timed runs.", "check_against_measurements": {"summary": "The work of adhesion was compared with published wetting, mostly read at second hand (Harding 1970, Ogino 1973, Li 1992, Gladkikh 2015, and others). Nearly all is of liquid drops, whose works were divided by 0.78, the median ratio of the liquids' measured tensions to the calculated surface energies. On 46 pairs, changes were 0.73 J/m² off, against 0.84 for predicting none, but changes of substrate alone were no better than predicting none, and Fe, Co and Ni on silica came out about 1 J/m² too low. So the least change is supported only for a change of metal. A single contact angle, fitted to all pairs, does better, at 0.60. Pairs that reacted in the laboratory were left out, though some are allowed here, such as Ti on MgO. The angle was not scored, and the height and the barrier are unchecked. Three pairs that were found later, on Y₂O₃ and BaTiO₃, were missed by 0.4 to 0.6 J/m², and leave those figures nearly as they are. Only 16 of the listed crystals were compared, so the rest are unchecked, as are films of Sb, Bi and compounds.", "properties": {"work of adhesion": {"bar": "missed, with an error in a change of 0.73 J/m² where at most 0.45 was allowed, and 73% of signs right where 80% were needed", "least_change_taken_as_resolved": "0.8 J/m²"}}, "failed": {"a work of adhesion's change between two substrates": "an error in a change of 0.68 J/m², against a bar of 0.45 and 0.60 for predicting no change"}}, "warnings": ["This face's ending names its highest atoms, or an ionic crystal's highest cation, which needn't make up its whole outer plane.", "To fit the cell, the film is strained by over 7% in one direction, far more than a thick film would hold. The work to part is that strained film's, while the metal's surface energy, which sets the contact angle and caps the work of adhesion, is the unstrained one."], "work_of_adhesion_J_per_m2": 1.17, "work_to_part_J_per_m2": 1.17, "work_to_part_before_sides_relax_J_per_m2": 1.52, "work_to_part_by_PET_MAD_J_per_m2": 0.88, "given_back_as_sides_relax_J_per_m2": {"film": 0.15, "ceramic": 0.2}, "contact_angle_degrees": 112, "metal_surface_energy_J_per_m2": 1.85, "ceramic_surface_energy_mean_of_both_faces_J_per_m2": 1.44, "first_layer_above_highest_ceramic_atom_angstrom": 2.04, "first_layer_to_nearest_ceramic_atom": {"Cu–Sr": {"least_angstrom": 4.18, "mean_angstrom": 4.81, "film_atoms": 12, "film_atoms_near_the_least": 3, "near_means_within_angstrom": 0.35}, "Cu–O": {"least_angstrom": 2.03, "mean_angstrom": 2.73, "film_atoms": 12, "film_atoms_near_the_least": 4, "near_means_within_angstrom": 0.35}, "Cu–Zr": {"least_angstrom": 2.77, "mean_angstrom": 3.13, "film_atoms": 12, "film_atoms_near_the_least": 7, "near_means_within_angstrom": 0.35}}, "in_the_top_angstrom_of_a_cell_of_the_bare_face": "8 O and 4 Zr", "area_angstrom2": 67.2, "film_principal_strains": [0.0839, -0.0596], "angle_as_laid_between_film_shortest_in_plane_bond_and_face_shortest_repeat_degrees": 0.0, "k_mesh": [3, 3, 1], "electron_barrier_with_HSE06_edges_eV": 1.91, "ceramic_HSE06_gap_on_its_mesh_eV": 5.34, "barrier_range_over_the_middle_atoms_eV": 0.5, "barrier_definition": "The bulk's HSE06 conduction edge, lined up on the electrostatic potential at the slab's middle atoms, less the slab's r²SCAN+rVV10 Fermi level. The range is the span of those atoms' line-ups. That span is between single sites of a thin, relaxed slab, and isn't the mean's error. In 173 test designs the innermost atoms alone moved the mean by at most about 0.25 eV.", "bulk_HSE06_and_r2SCAN_edges_seconds_on_16_CPUs": 61, "crystals": ["SrZrO₃ is indexed in Pnma, with a = 5.824 Å, b = 8.187 Å, c = 5.776 Å, as DFT relaxed it. It started from the Crystallography Open Database's entry 1528398, which PET-MAD relaxed first."], "structure_relaxed_by_PET_MAD": {"cell_angstrom": [[0.0, 8.187, 0.0], [-8.203, 0.0, 0.0], [0.0, 0.0, 25.728]], "elements": ["Sr", "Sr", "O", "O", "O", "O", "Sr", "Sr", "O", "O", "O", "O", "Zr", "Zr", "Zr", "Zr", "O", "O", "O", "O", "Sr", "Sr", "O", "O", "O", "O", "Sr", "Sr", "O", "O", "O", "O", "Zr", "Zr", "Zr", "Zr", "O", "O", "O", "O", "Cu", "Cu", "Cu", "Cu", "Cu", "Cu", "Cu", "Cu", "Cu", "Cu", "Cu", "Cu", "Cu", "Cu", "Cu", "Cu", "Cu", "Cu", "Cu", "Cu", "Cu", "Cu", "Cu", "Cu", "Cu", "Cu", "Cu", "Cu", "Cu", "Cu", "Cu", "Cu", "Cu", "Cu", "Cu", "Cu", "Cu", "Cu", "Cu", "Cu", "Cu", "Cu", "Cu", "Cu", "Cu", "Cu", "Cu", "Cu"], "positions_angstrom": [[-2.002, 6.142, 5.512], [-6.499, 6.141, 5.531], [-3.818, 3.743, 5.502], [-3.817, 0.35, 5.502], [-0.202, 4.5, 5.5], [-0.201, 7.784, 5.501], [-5.771, 2.047, 5.718], [-1.976, 2.047, 5.717], [-7.9, 2.047, 7.051], [-6.089, 4.44, 7.231], [-6.089, 7.843, 7.231], [-3.619, 6.141, 7.321], [-8.147, 0.014, 7.489], [-8.147, 4.08, 7.488], [-4.026, 8.182, 7.489], [-4.026, 4.1, 7.489], [-4.418, 2.047, 7.766], [-1.981, 3.769, 7.832], [-1.981, 0.325, 7.832], [-0.16, 6.141, 7.92], [-6.195, 6.133, 9.44], [-2.056, 6.149, 9.55], [-7.802, 3.765, 9.586], [-7.819, 0.362, 9.599], [-4.324, 4.44, 9.612], [-4.325, 7.819, 9.637], [-1.821, 2.046, 9.748], [-5.99, 2.045, 9.834], [-3.864, 2.034, 11.234], [-1.953, 4.218, 11.168], [-1.957, 8.075, 11.181], [-7.99, 6.166, 11.136], [-3.98, 8.163, 11.605], [-8.132, -0.024, 11.603], [-8.129, 4.154, 11.578], [-3.974, 4.082, 11.568], [-0.154, 2.08, 11.866], [-6.058, 3.878, 11.832], [-6.057, 0.296, 11.85], [-4.068, 6.106, 12.109], [-8.153, 7.821, 14.335], [-10.198, 9.149, 14.118], [-4.013, 7.894, 14.366], [-6.076, 9.104, 13.852], [-8.191, 10.509, 13.932], [-10.193, 12.019, 14.093], [-3.997, 10.554, 14.106], [-6.088, 11.97, 13.869], [-8.146, 5.177, 14.231], [-10.168, 6.539, 14.091], [-4.032, 5.258, 14.099], [-6.122, 6.531, 14.13], [-7.704, 6.475, 16.245], [-9.817, 7.854, 16.18], [-3.662, 6.452, 16.222], [-5.722, 7.918, 16.132], [-7.746, 9.307, 16.141], [-9.797, 10.61, 16.098], [-3.633, 9.295, 16.222], [-5.705, 10.58, 15.963], [-7.738, 11.887, 16.08], [-9.791, 5.142, 16.148], [-3.651, 11.977, 16.094], [-5.712, 5.072, 16.064], [-7.296, 5.138, 18.172], [-9.346, 6.503, 18.172], [-3.194, 5.138, 18.172], [-5.245, 6.503, 18.172], [-7.296, 7.868, 18.172], [-9.346, 9.232, 18.172], [-3.194, 7.868, 18.172], [-5.245, 9.232, 18.172], [-7.296, 10.597, 18.172], [-9.346, 11.961, 18.172], [-3.194, 10.597, 18.172], [-5.245, 11.961, 18.172], [-8.663, 7.868, 20.228], [-10.713, 9.232, 20.228], [-4.561, 7.868, 20.228], [-6.612, 9.232, 20.228], [-8.663, 10.597, 20.228], [-10.713, 11.961, 20.228], [-4.561, 10.597, 20.228], [-6.612, 11.961, 20.228], [-8.663, 5.138, 20.228], [-10.713, 6.503, 20.228], [-4.561, 5.138, 20.228], [-6.612, 6.503, 20.228]]}, "structure_relaxed_by_DFT": {"cell_angstrom": [[0.0, 8.187, 0.0], [-8.203, 0.0, 0.0], [0.0, 0.0, 25.728]], "elements": ["Sr", "Sr", "O", "O", "O", "O", "Sr", "Sr", "O", "O", "O", "O", "Zr", "Zr", "Zr", "Zr", "O", "O", "O", "O", "Sr", "Sr", "O", "O", "O", "O", "Sr", "Sr", "O", "O", "O", "O", "Zr", "Zr", "Zr", "Zr", "O", "O", "O", "O", "Cu", "Cu", "Cu", "Cu", "Cu", "Cu", "Cu", "Cu", "Cu", "Cu", "Cu", "Cu", "Cu", "Cu", "Cu", "Cu", "Cu", "Cu", "Cu", "Cu", "Cu", "Cu", "Cu", "Cu", "Cu", "Cu", "Cu", "Cu", "Cu", "Cu", "Cu", "Cu", "Cu", "Cu", "Cu", "Cu", "Cu", "Cu", "Cu", "Cu", "Cu", "Cu", "Cu", "Cu", "Cu", "Cu", "Cu", "Cu"], "positions_angstrom": [[-2.002, 6.142, 5.512], [-6.499, 6.141, 5.531], [-3.818, 3.743, 5.502], [-3.817, 0.35, 5.502], [-0.202, 4.5, 5.5], [-0.201, 7.784, 5.501], [-5.771, 2.047, 5.718], [-1.976, 2.047, 5.717], [-7.9, 2.047, 7.051], [-6.089, 4.44, 7.231], [-6.089, 7.843, 7.231], [-3.619, 6.141, 7.321], [-8.147, 0.014, 7.489], [-8.147, 4.08, 7.488], [-4.026, 8.182, 7.489], [-4.026, 4.1, 7.489], [-4.418, 2.047, 7.766], [-1.981, 3.769, 7.832], [-1.981, 0.325, 7.832], [-0.16, 6.141, 7.92], [-6.198, 6.131, 9.424], [-2.062, 6.151, 9.546], [-7.787, 3.746, 9.577], [-7.808, 0.374, 9.592], [-4.349, 4.435, 9.597], [-4.342, 7.822, 9.627], [-1.821, 2.043, 9.748], [-5.977, 2.042, 9.825], [-3.864, 2.031, 11.248], [-1.957, 4.209, 11.147], [-1.962, 8.08, 11.173], [-7.998, 6.164, 11.113], [-3.983, 8.154, 11.584], [-8.129, -0.024, 11.573], [-8.125, 4.148, 11.546], [-3.978, 4.088, 11.537], [-0.161, 2.08, 11.876], [-6.06, 3.881, 11.845], [-6.06, 0.289, 11.872], [-4.057, 6.1, 12.071], [-8.161, 7.817, 14.32], [-10.203, 9.158, 14.14], [-4.022, 7.894, 14.354], [-6.086, 9.104, 13.853], [-8.191, 10.512, 13.923], [-10.201, 12.019, 14.111], [-4.008, 10.552, 14.11], [-6.094, 11.976, 13.869], [-8.152, 5.188, 14.227], [-10.179, 6.533, 14.142], [-4.041, 5.267, 14.083], [-6.125, 6.529, 14.157], [-7.695, 6.482, 16.226], [-9.805, 7.856, 16.182], [-3.657, 6.452, 16.196], [-5.712, 7.926, 16.129], [-7.742, 9.3, 16.113], [-9.788, 10.61, 16.099], [-3.62, 9.289, 16.202], [-5.692, 10.582, 15.976], [-7.732, 11.888, 16.056], [-9.777, 5.139, 16.156], [-3.639, 11.98, 16.078], [-5.706, 5.065, 16.06], [-7.301, 5.138, 18.149], [-9.352, 6.502, 18.149], [-3.2, 5.138, 18.149], [-5.25, 6.502, 18.149], [-7.301, 7.867, 18.149], [-9.352, 9.232, 18.149], [-3.2, 7.867, 18.149], [-5.25, 9.232, 18.149], [-7.301, 10.596, 18.149], [-9.352, 11.961, 18.149], [-3.2, 10.596, 18.149], [-5.25, 11.961, 18.149], [-8.668, 7.867, 20.205], [-10.719, 9.232, 20.205], [-4.567, 7.867, 20.205], [-6.618, 9.232, 20.205], [-8.668, 10.596, 20.205], [-10.719, 11.961, 20.205], [-4.567, 10.596, 20.205], [-6.618, 11.961, 20.205], [-8.668, 5.138, 20.205], [-10.719, 6.502, 20.205], [-4.567, 5.138, 20.205], [-6.618, 6.502, 20.205]]}, "run_times": ["search of a film's placings with PET-MAD (88 atoms): 56 s on 16 vCPUs (AMD EPYC).", "r²SCAN+rVV10 relaxation of a slab, 5 runs (40 to 88 atoms): 33 to 165 s each on 16 vCPUs (AMD EPYC).", "r²SCAN+rVV10 levels of a slab (88 atoms): 79 s on 16 vCPUs (AMD EPYC)."]}